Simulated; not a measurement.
{"formula": "Fe3O4", "space_group": "Imma", "property": "dielectric response", "method": {"name": "PBEsol+U (U = 3.5 eV on Fe) perturbation theory, at 0 K, in its magnetic order", "program": "dft", "known_error": "In our tests of PBEsol on magnetic insulators, nearly all with a U, the electronic permittivity was typically 17% above the measured one (17 crystals, whose mean errors ran from 5 to 40%), and the static one typically 15% off, mostly too high, and at worst by about 43% (19, many measured at room temperature)."}, "notes": ["The indices and the reflectance, at normal incidence, hold well below the gap and above the vibrations, and the polarisability is by Clausius and Mossotti's relation. A single permittivity is a mean over directions, and the single index and the reflectance follow from the mean electronic permittivity. The principal indices are listed lowest first, and the birefringence is their spread.", "Tensors have x along a and y in the plane of a and b, and a Born tensor is that of the atom at its site's listed position, with a row for each direction of the field. An element's sites are numbered in the structure's order.", "The listed frequencies are harmonic, at Γ and transverse, with each degenerate set given once, and a negative one is imaginary. Stability away from Γ wasn't calculated.", "The remaining notes are on the crystal's structure and ground state.", "In our tests on oxides, the gap in r²SCAN with a U missed measured ones by 0.5 eV on average, and was about as often too wide as too narrow.", "r²SCAN+U can choose the wrong magnetic order, or give one to a crystal that really has none."], "caution": "Some of these results are doubtful; see the notes after them.", "values": {"static_permittivity": null, "electronic_permittivity": 8.19, "ionic_permittivity": null, "refractive_index": 2.86, "principal_refractive_indices": [2.75, 2.899, 2.933], "birefringence": 0.183, "reflectance_below_the_gap": 0.232, "electronic_polarisability_Å3_per_formula_unit": 12.5, "static_permittivity_tensor": null, "electronic_permittivity_tensor": [[7.56, 0, 0], [0, 8.4, 0], [0, 0, 8.6]], "born_charges_e": [{"site": "Fe1", "mean": 4.15, "tensor": [[3.4, 0, 0], [0, 4.65, 0.05], [0, 0.24, 4.39]]}, {"site": "Fe2", "mean": 1.88, "tensor": [[2.03, 0, 0.04], [0, 2.19, 0], [-0.01, 0, 1.42]]}, {"site": "Fe3", "mean": 3.23, "tensor": [[3.32, 0, 0], [0, 3.12, 0], [0, 0, 3.25]]}, {"site": "O1", "mean": -2.27, "tensor": [[-1.66, 0, 0], [0, -2.71, 1.02], [0, 0.43, -2.43]]}, {"site": "O2", "mean": -2.36, "tensor": [[-2.72, 0, 0.48], [0, -2.27, 0], [1.04, 0, -2.1]]}], "infrared_active_frequencies_cm-1": [130, 140, 144, 161, 187, 209, 293, 315, 324, 334, 334, 339, 355, 356, 369, 443, 518, 550, 558, 647], "permittivity_that_each_adds": null, "other_optical_frequencies_cm-1": [-193, -153, 131, 201, 203, 204, 208, 283, 301, 312, 344, 412, 432, 434, 443, 499, 533, 559, 653], "highest_polar_longitudinal_frequency_cm-1": 653}, "measured": ["The measured highest Raman-active phonon that isn't an LO mode is 670 cm⁻¹, at 150 K, by Raman scattering, on a single crystal, for the crystal whose published structure has space group Fd-3m (Gasparov et al., arXiv:0907.1424, 2009).", "A measured frequency includes anharmonicity, which a harmonic one leaves out, and a mode that the measurement doesn't see can lie higher.", "Measured on Fe3O4 (magnetite (inverse spinel), Fd-3m): highest zone-centre phonon 667 cm⁻¹ (micro-Raman).", "Measured on Fe3O4 (inverse spinel, Fd-3m): highest zone-centre phonon 668 cm⁻¹ (A1g Raman mode, Raman spectroscopy).", "Measured on Fe3O4 (magnetite, Fd-3m): highest zone-centre phonon 664.9 cm⁻¹ (A1g Raman mode, Lorentzian fit, Raman spectroscopy).", "Measured on Fe3O4 (Fd-3m): refractive index 2.42 (at 589 nm, 298 K).", "Measured on Fe3O4 (magnetite, Fd-3m): refractive index 2.42 (visible)."], "structure": {"cell": {"a": 5.914, "b": 5.979, "c": 8.506}, "sites": [["Fe", "4a", 0, 0, 0], ["Fe", "4c", 0.25, 0.25, 0.25], ["Fe", "4e", 0, 0.25, 0.6309], ["O", "8h", 0, 0.0041, 0.2382], ["O", "8i", 0.2358, 0.25, 0.9982]], "relaxed_in": "r²SCAN+U (U = 2.5 eV on Fe)", "starting_structure": "a calculated one from the Materials Project"}, "ground_state": {"method": "r²SCAN+U", "program": "dft", "energy_above_hull_meV_per_atom": 0, "magnetic_order": "ferrimagnetic"}, "notes_on_the_results": {"notes": ["Perturbation theory here doesn't take r²SCAN+U with spin, so the crystal was relaxed again in PBEsol+U, with a U of 3.5 eV on Fe. These results are for that crystal, and the structure that is given is the one from which it began. The new cell is 1.1% smaller, and its gap on the k-mesh is 0.31 eV.", "The static permittivity is too unsure to count as a result. A vibration at Γ is imaginary, at 193i cm⁻¹, so in PBEsol+U the crystal would distort, unless zero-point motion or heat holds it. The ions' response holds only at a minimum. Moving the atoms along the vibration at 193i cm⁻¹ would lower the space group to C2/c. As calculated, the static permittivity would be 15.6 along a, 24.3 along b and 17.4 along c, with a mean of 19.1.", "The lowest optical vibration's kinetic energy is 100% O, and the highest one's 100% O.", "By site, the lowest vibration's kinetic energy is 99% O1.", "With so narrow a gap the electronic permittivity can be far off.", "The structure's symmetry forbids piezoelectricity."]}, "run_times": {"this_property": ["PBEsol+U single point, 5 runs (14 atoms, spin-polarised): from 4 s (48 k-points, light settings) to 27 s (384 k-points) on 4 vCPUs (AMD EPYC), summing to 52 s.", "PBEsol+U search for the lowest filling of the orbitals, 2 runs (14 atoms, 16 k-points, spin-polarised, light settings): 3 to 17 s each on 4 vCPUs (AMD EPYC).", "PBEsol+U relaxation, 2 runs (14 atoms, spin-polarised): 18 s (300 k-points, 2 steps) and 1.9 min (5×5×5 k-mesh, 10 steps) on 16 vCPUs (AMD EPYC).", "PBEsol+U single point with band energies (14 atoms, 300 k-points, bands at 154 k-points, spin-polarised): 32 s on 16 vCPUs (Intel Xeon).", "PBEsol+U single point with band energies (14 atoms, 300 k-points, bands at 16 k-points, spin-polarised): 18 s on 4 vCPUs (AMD EPYC).", "PBEsol+U DFPT Γ-point phonons, permittivity and Born charges with their ground state (14 atoms, 300 k-points, 1,200-point k-mesh for the field's response in a reduced basis, spin-polarised): 17 min on 16 vCPUs (AMD EPYC).", "Together these used 5.3 vCPU-hours."]}}